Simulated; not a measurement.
{"formula": "Cr2GeO4F2", "space_group": "Pnma", "property": "relaxed structure and formation energy", "method": {"name": "r²SCAN+U (U = 1 eV on Cr)", "program": "dft", "known_error": "On oxides and halides with a U in our tests, it missed measured formation enthalpies by 0.03 eV per atom and volumes by 1% on average. Its competing phases and elements may have used any of our builds. Put on one zero, their energies agreed within 0.13 meV per atom in nine of ten, but about one magnetic run in fifty ended in another state."}, "notes": ["A learned potential took the relaxation's first steps, and DFT finished it. No distortion of lower symmetry was looked for, except any that an order of spins or orbitals brings, so the crystal may be unstable against one.", "The hull is built from a list of measured and predicted phases of these elements, in the same method. Most of those were relaxed by a learned potential and then loosely by DFT, which in a few left the potential's cell as it was.", "The energies of the metals with a U, and of O₂, F₂ and Cl₂, each have a shift that is fitted to measured formation enthalpies.", "In our tests on fluorides of Cr and Co, the method favoured the metal's higher valence by about 0.2 eV per metal atom, which bears on the energy above the hull.", "A label such as O1 counts that element's sites, in the structure's order.", "Our list of phases has no other structure of this formula, so none was compared.", "In our tests on oxides, the gap in r²SCAN with a U missed measured ones by 0.5 eV on average, and was about as often too wide as too narrow.", "r²SCAN+U can choose the wrong magnetic order, or give one to a crystal that really has none."], "values": {"formation_energy_eV_per_atom": -2.458, "energy_above_hull_meV_per_atom": 0, "band_gap_eV": 3.45, "gap_is_direct": false, "least_direct_gap_eV": 3.51, "density_g_per_cm3": 4.68, "volume_Å3_per_atom": 10.98, "magnetic_order": "antiferromagnetic", "kind_of_order_is_decided_in_this_method": true, "net_moment_μB_per_formula_unit": 0.0, "dimensions_of_bonding": 3, "is_polar": false, "nearest_neighbours_Å": {"Ge–O": 1.76, "Cr–F": 1.92}, "neighbours": {"Cr": "2 F at 1.92 Å and 4 O (1 at 1.97 and 3 at 1.98 Å) [CrF₂O₄ octahedron, angles 83 to 97°]", "Ge": "4 O at 1.76 Å [GeO₄ tetrahedron]", "O1": "1 Ge at 1.76 Å and 2 Cr at 1.97 Å", "O2": "1 Ge at 1.76 Å and 2 Cr at 1.98 Å", "O3": "1 Ge at 1.76 Å and 2 Cr at 1.98 Å", "F": "2 Cr at 1.92 Å (139° apart)"}, "shortest_distances_of_other_pairs_Å": {"Cr–Cr": 2.93, "Cr–Ge": 3.32}, "lowest_mixture_of_other_formulas": [{"formula": "Cr2O3", "space_group": "R-3c", "share_of_atoms": 0.37, "formation_energy_eV_per_atom": -2.375, "structure_is_from": "the Materials Project"}, {"formula": "GeO2", "space_group": "P4_2/mnm", "share_of_atoms": 0.333, "formation_energy_eV_per_atom": -1.917, "structure_is_from": "the Materials Project"}, {"formula": "CrF3", "space_group": "R-3c", "share_of_atoms": 0.296, "formation_energy_eV_per_atom": -3.044, "structure_is_from": "the Materials Project"}], "energy_above_that_mixture_meV_per_atom": -38}, "structure": {"cell": {"a": 9.257, "b": 8.767, "c": 4.871}, "sites": [["Cr", "8d", 0.1304, 0.0828, 0.0928], ["Ge", "4c", 0.4404, 0.25, 0.9013], ["O", "4c", 0.0265, 0.25, 0.2768], ["O", "4c", 0.2512, 0.25, 0.9467], ["O", "8d", 0.0057, 0.586, 0.2197], ["F", "8d", 0.2467, 0.5667, 0.9086]], "relaxed_in": "r²SCAN+U (U = 1 eV on Cr)", "before_relaxation": {"source": "a guess, made by putting other elements into another crystal's structure, and relaxing or resizing it with learned potentials", "space_group": "Pnma", "cell": {"a": 9.232, "b": 8.816, "c": 4.847}, "sites": [["Cr", "8d", 0.1307, 0.083, 0.0915], ["Ge", "4c", 0.4405, 0.25, 0.9002], ["O", "4c", 0.0265, 0.25, 0.2752], ["O", "4c", 0.2501, 0.25, 0.9429], ["O", "8d", 0.0063, 0.5856, 0.2193], ["F", "8d", 0.2447, 0.5686, 0.9063]]}}, "notes_on_the_results": {"notes": ["Through its 4 O and 2 F, Cr shares edges with 2 Cr, and corners with 2 Cr (Cr–F–Cr 139°) and 4 Ge. Through its 4 O, Ge shares corners with 8 Cr.", "The formation energy is relative to Cr's fitted energy, diamond Ge, O₂'s fitted energy and F₂'s fitted energy.", "The relaxed crystal is itself among the listed phases, one built by analogy with a form of GeV₂O₄F₂.", "Occupations of the d shells' natural orbitals, out of 1 for each spin, with U = 1 eV on Cr: Cr, majority 0.98 × 3, 0.28, 0.26 and minority 0.23, 0.21, 0.09 × 2, 0.08.", "The band gap is indirect, from Γ to a point near k = (0, 0, 0.39). The least direct gap lies at a point near k = (0, 0, 0.39). Here k is in the reciprocal axes of the conventional cell."]}, "run_times": {"relaxation_and_ground_state": ["The learned potential PET-OMat, first guess at the structure, which DFT may not use (36 atoms): 14 s on 4 vCPUs (AMD EPYC).", "r²SCAN+U single point, 16 runs (36 atoms): from 23 s (16 k-points, light settings) to 86 s (16 k-points, spin-polarised, light settings) on 4 vCPUs, summing to 9.4 min.", "r²SCAN+U single point, 23 runs (spin-polarised): from 7 s (36 atoms, 16 k-points, light settings) to 51 s (36 atoms, 108 k-points) on 16 vCPUs, summing to 6.7 min.", "r²SCAN+U relaxation, 3 runs (36 atoms, 24 k-points, spin-polarised): from 23 s (6 steps) to 43 s (5 steps) on 16 vCPUs (AMD EPYC), summing to 90 s.", "r²SCAN+U single point with band energies, 2 runs (36 atoms, 108 k-points, spin-polarised): 62 s (bands at 15 k-points) and 1.9 min (bands at 56 k-points) on 16 vCPUs.", "Together these used 3.6 vCPU-hours."]}}